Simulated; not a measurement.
{"formula": "Na4Pu3VS8", "space_group": "R-3m", "property": "band gap", "method": {"name": "HSE06, without phonons or spin–orbit coupling", "program": "dft", "known_error": "We have no test on such magnets, and in our tests on four magnetic dioxides of actinides HSE06 missed the measured gap by 0.3 eV on average."}, "notes": ["Whether the gap is direct is left open, since the calculated cell is nearly 4 copies of a smaller one, whose bands it folds together.", "HSE06 can open a false gap in a magnetic chalcogenide, pnictide or intermetallic compound of V, Cr, Fe, Co or Ni that is really a metal, or make a real gap far too wide: in one of our tests three times the measured one.", "HSE06 with spin–orbit coupling isn't set up here for magnets.", "Spin–orbit coupling, which is left out, splits a partly filled f shell, and may change this gap markedly.", "The remaining notes are on the crystal's structure and ground state.", "A partly filled 5f shell has several states in r²SCAN, and a calculation can end in one that is up to 0.1 eV per atom above the lowest, with another gap and another ranking of the magnetic orders.", "Without a U, r²SCAN can turn an insulating sulfide or selenide with moments into a metal, as r²SCAN did GaV₄S₈ in our tests, though most such metals had no gap in HSE06 either.", "r²SCAN can give a metal moments that are too large, or that the real one lacks, and can choose the wrong order."], "caution": "The crystal's structure or ground state is in some doubt; see the notes after the results.", "structure": {"cell": {"a": 7.92, "c": 19.753}, "sites": [["Na", "3a", 0, 0, 0], ["Na", "9e", 0.5, 0, 0], ["Pu", "9d", 0.5, 0, 0.5], ["V", "3b", 0, 0, 0.5], ["S", "6c", 0, 0, 0.2454], ["S", "18h", 0.1586, 0.8414, 0.5735]], "relaxed_in": "r²SCAN", "starting_structure": "a calculated one from the Alexandria database"}, "values": {"band_gap_eV": 1.12, "gap_type": null, "least_direct_gap_eV": null, "band_gap_with_spin_orbit_eV": null}, "ground_state": {"method": "r²SCAN", "program": "dft", "energy_above_hull_meV_per_atom": 22, "band_gap_eV": 0.0, "band_gap_with_spin_orbit_eV": 0.0, "magnetic_order": "ferromagnetic", "kind_of_order_is_decided_in_this_method": false}, "notes_on_the_results": {"notes": ["The structure was relaxed as a metal's, since r²SCAN leaves it no gap.", "The remaining notes are on the crystal's structure and ground state.", "The ground state's moments on plutonium are the spins alone, without the orbital moments that spin–orbit coupling brings. The real moments on plutonium, and their order, may be quite different, or they may vanish.", "The magnetic order is undecided, since the lowest states are too close to rank with confidence.", "The ground state's Fermi level lies less than 0.1 eV below a gap of about 0.4 eV, with 1 hole between them for every 16 atoms. r²SCAN puts the filled 5f levels of plutonium too high and the empty ones too low, which can close a gap, and then makes its magnetic order unreliable."]}, "run_times": {"this_property": ["HSE06 single point with band energies (16 atoms, 50 k-points, bands at 7 k-points, spin-polarised): 8.3 min on 16 vCPUs (AMD EPYC).", "PBEsol+U single point, 2 runs (16 atoms, 2×2×2 k-mesh, spin-polarised): 9 to 27 s each on 4 vCPUs.", "PBEsol+U search for the lowest filling of the orbitals (16 atoms, 2×2×2 k-mesh, spin-polarised, light settings): 4.3 min on 4 vCPUs (Intel Xeon).", "HSE06 single point with band energies, with its SCF unconverged, 2 runs (16 atoms, 50 k-points, bands at 7 k-points, spin-polarised): 1.7 to 2.4 min each on 32 vCPUs (AMD EPYC).", "Together these used 4.7 vCPU-hours."]}}